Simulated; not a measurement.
{"formula": "Sc4Rh3Ag", "space_group": "P4/mmm", "property": "electric field gradients and quadrupole couplings", "method": {"name": "r²SCAN", "program": "dft", "known_error": "In our tests on 74 crystals, 83 quadrupole couplings of various elements lay typically 10% from the measured ones, and within 25% four times in five, though small ones can be far off."}, "notes": ["The gradients are for atoms at rest. Vzz is the tensor's principal value of largest size. A coupling is the size of eQVzz/h, for the isotope's tabulated quadrupole moment Q (Stone, IAEA, INDC(NDS)-0833, 2021). A site's number counts its element's sites in the structure's order."], "caution": "Some of these results are doubtful; see the notes after them.", "structure": {"cell": {"a": 3.195, "c": 13.642}, "sites": [["Sc", "2g", 0, 0, 0.119], ["Sc", "2g", 0, 0, 0.3575], ["Rh", "1c", 0.5, 0.5, 0], ["Rh", "2h", 0.5, 0.5, 0.2407], ["Ag", "1d", 0.5, 0.5, 0.5]], "relaxed_in": "r²SCAN", "starting_structure": "a calculated one from the Alexandria database"}, "values": {"sites": {"Sc1": {"Vzz_1e21_V_per_m2": -0.63, "asymmetry": 0.0, "Vzz_axis": "along c", "isotope": "45Sc", "quadrupole_coupling_size_MHz": 3.36, "highest_NQR_line_MHz": 0.719}, "Sc2": {"Vzz_1e21_V_per_m2": -0.58, "asymmetry": 0.0, "Vzz_axis": "along c", "isotope": "45Sc", "quadrupole_coupling_size_MHz": 3.11, "highest_NQR_line_MHz": 0.666}, "Rh1": {"Vzz_1e21_V_per_m2": 0.88, "asymmetry": 0.0}, "Rh2": {"Vzz_1e21_V_per_m2": 0.51, "asymmetry": 0.0}, "Ag": {"Vzz_1e21_V_per_m2": 1.87, "asymmetry": 0.0}}}, "ground_state": {"method": "r²SCAN", "program": "dft", "energy_above_hull_meV_per_atom": 2, "magnetic_order": "none"}, "notes_on_the_results": {"notes": ["At Sc2, a coarser mesh of k-points changes the gradient by 8%.", "At Rh1, Rh2 and Ag, a coarser mesh of k-points may change the gradient by up to a quarter, or by 0.04 × 10²¹ V/m² where it is small."]}, "run_times": {"this_property": ["r²SCAN single point with electric field gradients (8 atoms, 2,704 k-points): 14 s on 16 vCPUs (AMD EPYC).", "r²SCAN single point with electric field gradients (8 atoms, 1,350 k-points): 33 s on 4 vCPUs (AMD EPYC).", "Together these used 5.9 vCPU-minutes."]}}